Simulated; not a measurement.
{"formula": "Na3UV2S6", "space_group": "C2/m", "property": "refractive index and optical absorption", "method": {"name": "r²SCAN by independent particles, moved to HSE06's gap, without excitons, local fields, phonons or spin–orbit coupling", "program": "dft", "known_error": "We have no test on magnets, and in our tests on 54 other crystals with direct gaps over 1.2 eV, it missed the refractive index measured below the gap by 3% on average."}, "notes": ["Spin–orbit coupling, which is left out, splits a partly filled f shell, and may change the gap and this spectrum markedly.", "HSE06 can open a false gap in a magnetic chalcogenide, pnictide or intermetallic compound of V, Cr, Fe, Co or Ni that is really a metal, or make a real gap far too wide: in one of our tests three times the measured one.", "The onsets share the error of HSE06's gap. We have no test on such magnets, and in our tests on four magnetic dioxides of actinides HSE06 missed the measured gap by 0.3 eV on average.", "Coordinates of k are in the reciprocal axes of the conventional cell.", "The remaining notes are on the crystal's structure and ground state.", "A partly filled 5f shell has several states in r²SCAN, and a calculation can end in one that is up to 0.1 eV per atom above the lowest, with another gap and another ranking of the magnetic orders.", "The ground state's moments on uranium are the spins alone, without the orbital moments that spin–orbit coupling brings. The real moments on uranium, and their order, may be quite different, or they may vanish.", "r²SCAN puts the filled 5f levels of uranium too high and the empty ones too low, so the real gap may be much wider than r²SCAN's.", "r²SCAN can choose the wrong magnetic order, or give one to a crystal that really has none."], "caution": "Some of these results are doubtful; see the notes after them.", "structure": {"cell": {"a": 6.437, "b": 11.147, "c": 6.951, "beta": 108.06}, "sites": [["Na", "2a", 0, 0, 0], ["Na", "4g", 0, 0.3354, 0], ["U", "2d", 0, 0.5, 0.5], ["V", "4h", 0, 0.1668, 0.5], ["S", "4i", 0.2213, 0, 0.7153], ["S", "8j", 0.2471, 0.3247, 0.7149]], "relaxed_in": "r²SCAN", "starting_structure": "a calculated one from the Alexandria database"}, "values": {"refractive_index_at_long_wavelengths": 2.75, "electronic_permittivity": 7.58, "refractive_index_at_589_nm": 2.93, "refractive_index_at_589_nm_by_polarisation": {"at 14° from c": 2.44, "at 32° from a": 2.97, "along b": 3.33}, "birefringence_at_long_wavelengths": 0.63, "birefringence_at_589_nm": 0.885, "abbe_number": null, "onset_of_direct_absorption_at_1_per_μm_eV": 1.54, "onset_above_band_gap_eV": 0.11, "onset_of_direct_absorption_at_10_per_μm_eV": 1.55, "direct_absorption_at_589_nm_per_μm": 36, "efficiency_of_an_ideal_solar_cell_0.5_μm_thick_by_direct_absorption_percent": 27.3}, "ground_state": {"method": "r²SCAN", "program": "dft", "energy_above_hull_meV_per_atom": 0, "magnetic_order": "ferromagnetic", "kind_of_order_is_decided_in_this_method": false}, "notes_on_the_results": {"notes": ["Every transition is moved up by 0.81 eV, which makes the least direct gap 1.54 eV, as in HSE06. The band gap in HSE06 is 1.43 eV, and without phonons nothing is absorbed between the two.", "The transition across r²SCAN's least direct gap, at a point near k = (0.27, 0.04, 0.24), is weak: its Kane energy 2|p|²/m is 0.13 eV, as a mean over polarisations. No transition at that point up to 3.0 eV higher has a mean Kane energy of 1 eV. But absorption is strong just above that gap, so the transition across the least direct gap doesn't describe the edge.", "Up to 9 eV, the mean ε₂, smoothed by 0.1 eV, has peaks of 8.1 at 1.7 eV, 6.5 at 5.5 eV and 7.5 at 6.4 eV.", "Light of 589 nm lies above the direct gap, so the index there is the real part of a complex one, which we haven't tested and which can change fast with the wavelength. The mean index doesn't rise from 656 nm to 486, where it is 2.85 and 1.71, so it has no Abbe number.", "Sunlight (AM1.5G) offers 31.5 mA/cm² above the band gap of 1.43 eV, of which a film 500 nm thick on a mirror, with no reflection at its front, absorbs 26.2 by direct transitions. With only the radiative loss of a perfect absorber with that gap, a film's efficiency would be 27.3%. That is as uncertain as the absorption near the edge.", "The shift exceeds the gap that it corrects, so the strength of the absorption near the edge is uncertain. Where that absorption is strong, the index is uncertain too, even at long wavelengths. In a magnet one shift for all transitions is crude, and those within an ion's own shell, which colour many such crystals, are missing. With uranium, spin–orbit coupling could lower the edge by anything from almost nothing to about 1.2 eV, and no value from this spectrum is corrected for that. If p, d or f levels of uranium form a band edge, spin–orbit coupling mixes them, which can brighten a weak or forbidden transition, though not one that parity forbids. r²SCAN misplaces the f levels of uranium, so the transitions from or to them are unreliable.", "The remaining notes are on the crystal's structure and ground state.", "The magnetic order is undecided, since the lowest states are too close to rank with confidence."]}, "run_times": {"this_property": ["HSE06 single point with band energies, 2 runs (12 atoms, 36 k-points, bands at 8 k-points, spin-polarised): 2.4 to 11 min each on 16 vCPUs.", "PBEsol+U single point, 3 runs (12 atoms, 18 k-points, spin-polarised): 22 s to 1.7 min each on 4 vCPUs (Intel Xeon), summing to 3.0 min.", "PBEsol+U search for the lowest filling of the orbitals (12 atoms, 18 k-points, spin-polarised, light settings): 5.4 min on 4 vCPUs (Intel Xeon).", "r²SCAN single point with independent-particle optics, 2 runs (12 atoms, 192 k-points, spin-polarised): 2.2 min (1 k-point for the optics, 40 empty bands) and 8.6 min (69 empty bands, k·p interpolation between the k-points) on 16 vCPUs (AMD EPYC).", "Together these used 7.0 vCPU-hours."]}}